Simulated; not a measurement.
{"formula": "RbHgZnF6", "space_group": "C2/m", "property": "band gap", "method": {"name": "HSE06, without phonons or spin–orbit coupling", "program": "dft", "known_error": "We have no test on such magnets, and in our tests on 44 magnetic insulators of 3d metals HSE06 missed the measured gap by 0.7 eV on average."}, "notes": ["Whether the gap is direct is judged in the zone of the magnetic cell, which is twice as large as the crystal's primitive cell and folds its bands.", "HSE06 with spin–orbit coupling isn't set up here for magnets.", "Spin–orbit coupling, which is left out, may change this gap.", "The remaining notes are on the crystal's structure and ground state.", "Without a U, r²SCAN can turn an insulating oxide or halide with moments into a metal.", "r²SCAN can give a metal moments that are too large, or that the real one lacks, and can choose the wrong order."], "caution": "The crystal's structure or ground state is in some doubt; see the notes after the results.", "structure": {"cell": {"a": 12.826, "b": 7.842, "c": 7.512, "beta": 125.01}, "sites": [["Rb", "4i", 0.3311, 0, 0.5429], ["Hg", "4e", 0.25, 0.25, 0], ["Zn", "2a", 0, 0, 0], ["Zn", "2c", 0, 0, 0.5], ["F", "4i", 0.0372, 0, 0.2852], ["F", "4i", 0.3521, 0, 0.1299], ["F", "8j", 0.1321, 0.1781, 0.6519], ["F", "8j", 0.1327, 0.1805, 0.1086]], "relaxed_in": "r²SCAN", "starting_structure": "a calculated one from the Alexandria database"}, "values": {"band_gap_eV": 0.2, "gap_type": "indirect", "least_direct_gap_eV": 0.44, "band_gap_with_spin_orbit_eV": null, "sizes_of_the_largest_moments_within_atomic_spheres_μB": {"Hg": 0.28, "F": 0.18}}, "ground_state": {"method": "r²SCAN", "program": "dft", "energy_above_hull_meV_per_atom": 44, "band_gap_eV": 0.0, "band_gap_with_spin_orbit_eV": 0.0, "magnetic_order": "antiferromagnetic", "kind_of_order_is_decided_in_this_method": false}, "notes_on_the_results": {"notes": ["The remaining notes are on the crystal's structure and ground state.", "The crystal's relaxation began in space group Imma with 18 atoms in the primitive cell, and didn't keep that symmetry.", "The magnetic order is undecided, since the lowest states are too close to rank with confidence.", "The ground state's Fermi level lies about 0.3 eV below a gap of about 3.2 eV, with 4 holes between them for every 36 atoms."]}, "run_times": {"this_property": ["HSE06 single point with band energies, 2 runs (36 atoms, 30 k-points, spin-polarised): 2.5 min (bands at 5 k-points) and 4.3 min (bands at 11 k-points) on 32 vCPUs (Intel Xeon)."]}}